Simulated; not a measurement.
{"formula": "Nd2Ti4O11", "space_group": "C2/c", "property": "elastic stiffness", "method": {"name": "r²SCAN, from the stresses under strains of about 1% with the atoms relaxed, at 0 K", "program": "our DFT code", "known_error": "In our tests of r²SCAN on semiconductors and insulators without moments, the bulk modulus was typically 6% from the measured one (167 crystals), and the shear modulus 4%, mostly too high (57)."}, "notes": ["The constants are the independent ones, in Voigt's notation, with x along a and y in the plane of a and b.", "The first three moduli are a polycrystal's, as Hill's means of Reuss's and Voigt's bounds, and they give the sound speeds and the Debye temperature. The hydrostatic bulk modulus is a single crystal's, in the limit of zero pressure. The minimum conductivity is Cahill's estimate of what vibrations alone would carry in the same solid fully disordered, at high temperature, and isn't the crystal's.", "An elastically stable crystal can still have unstable vibrations.", "With 4f held in the core, any softening from those electrons' order or their response to a strain is left out. In our tests on 19 such crystals of trivalent lanthanides, eight of them elements, the bulk modulus was typically 4% from the measured one.", "The remaining notes are on the crystal's structure and ground state.", "Nd is calculated as trivalent, with its 4f electrons held in the core, so their moment and levels are left out. Its PAW file is pslibrary's, regenerated with an added f projector that was set by agreement with VASP.", "The gap in r²SCAN is usually too narrow, but the 4f levels that are left out, above all Pr's and Tb's, can really lie inside a wide gap, and make the real one narrower still."], "values": {"bulk_modulus_GPa": 153, "shear_modulus_GPa": 68.8, "young_modulus_GPa": 179, "poisson_ratio": 0.3, "elastically_stable": true, "elastic_constants_GPa": {"C11": 175, "C12": 113, "C13": 112, "C22": 302, "C23": 115, "C33": 256, "C44": 77.0, "C55": 79.1, "C66": 70.4, "C15": 12.0, "C25": -7.8, "C35": -10.3, "C46": 2.8}, "density_g_per_cm3": 5.22, "hydrostatic_bulk_modulus_GPa": 148, "bulk_modulus_bounds_GPa": [148, 157], "shear_modulus_bounds_GPa": [66.2, 71.4], "universal_anisotropy_index": 0.46, "bulk_over_shear_modulus": 2.22, "young_moduli_along_x_y_z_GPa": [106, 217, 173], "linear_compressibilities_along_x_y_z_per_TPa": [3.9, 1.22, 1.63], "longitudinal_sound_speed_km_per_s": 6.84, "transverse_sound_speed_km_per_s": 3.63, "mean_sound_speed_km_per_s": 4.06, "debye_temperature_K": 524, "minimum_lattice_thermal_conductivity_W_per_m_K": 1.5}, "structure": {"cell": {"a": 13.6, "b": 5.09, "c": 12.752, "beta": 108.86}, "sites": [["Nd", "8f", 0.1978, 0.0056, 0.094], ["Ti", "8f", 0.0301, 0.4485, 0.9026], ["Ti", "8f", 0.1099, 0.057, 0.3097], ["O", "4e", 0, 0.3451, 0.25], ["O", "8f", 0.045, 0.1424, 0.6682], ["O", "8f", 0.0676, 0.351, 0.0558], ["O", "8f", 0.1384, 0.2792, 0.4386], ["O", "8f", 0.1578, 0.2293, 0.9033], ["O", "8f", 0.2189, 0.1642, 0.2774]], "relaxed_in": "r²SCAN", "starting_structure": "a calculated one from the Materials Project"}, "ground_state": {"method": "r²SCAN", "program": "our DFT code", "energy_above_hull_meV_per_atom": 0, "magnetic_order_without_4f_moments": "none"}, "run_times": {"this_property": ["Our DFT code, r²SCAN relaxation in a fixed cell for the elastic constants, 9 runs (34 atoms, 48 k-points): from 25 s (3 steps) to 70 s (7 steps) on 16 vCPUs (Intel Xeon), summing to 7.5 min."]}}